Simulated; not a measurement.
{"formula": "Nb2SiTe4", "space_group": "P2_1/c", "property": "one free layer's structure and bands, and the energy to peel it off the crystal", "method": {"name": "r²SCAN+rVV10, with HSE06 for the gap that is marked so", "program": "dft", "known_error": "In our tests its exfoliation energies lay within the wide scatter of measurements for three crystals and 35% under the one measurement for a fourth, the gaps of 11 monolayers were on average a fifth narrower than tunnelling spectra give on a substrate (which itself narrows them), and the ionisation energies of three dichalcogenides were within 0.15 eV of the usual values on a substrate, so that with the narrow gaps their affinities came out 0.4 to 0.6 eV too large, while wide-gap BN's ionisation energy was 1.5 eV too small. Those tests were all without HSE06."}, "notes": ["X lies along the layer's a, and Y along its b.", "The layer's other figures leave out spin–orbit coupling.", "The shortest contact between the crystal's layers is Te–Te.", "The layer was relaxed with about 14 Å of vacuum between its images, keeping its symmetry, and wasn't tested for distortions or unstable vibrations. Its cell is converged to about 0.3% by its stress, with any steps made between relaxations in fixed cells.", "The space group and the ground state are the bulk crystal's, as are the sizes of the errors in the later notes, though their warnings about the method hold for the layer too."], "caution": "Some of these results are doubtful; see the notes after them.", "structure": {"free_layer": {"layer_group_in_its_standard_setting": "pbam", "cell": {"a": 6.36, "b": 7.909, "gamma": 90.0}, "columns": ["element", "x", "y", "height_Å"], "atoms": [["Nb", 0.1035, 0.3378, 0.0], ["Nb", 0.3965, 0.8378, 0.0], ["Nb", 0.6035, 0.1622, 0.0], ["Nb", 0.8965, 0.6622, 0.0], ["Si", 0.0, 0.0, 0.0], ["Si", 0.5, 0.5, 0.0], ["Te", 0.2234, 0.6085, -1.88], ["Te", 0.2766, 0.1085, -1.88], ["Te", 0.7234, 0.8915, -1.88], ["Te", 0.7766, 0.3915, -1.88], ["Te", 0.2234, 0.6085, 1.88], ["Te", 0.2766, 0.1085, 1.88], ["Te", 0.7234, 0.8915, 1.88], ["Te", 0.7766, 0.3915, 1.88]], "relaxed_in": "r²SCAN+rVV10"}, "bulk_crystal": {"cell": {"a": 6.36, "b": 7.924, "c": 15.003, "beta": 106.88}, "sites": [["Nb", "4e", 0.1466, 0.0367, 0.2497], ["Nb", "4e", 0.3536, 0.7124, 0.2501], ["Si", "4e", 0.2499, 0.1255, 0.7503], ["Te", "4e", 0.0631, 0.2347, 0.881], ["Te", "4e", 0.1156, 0.733, 0.8808], ["Te", "4e", 0.3845, 0.5176, 0.6188], ["Te", "4e", 0.4362, 0.017, 0.6193]], "relaxed_in": "r²SCAN+rVV10", "starting_structure": "a calculated one from the Materials Project"}}, "values": {"exfoliation_energy_meV_per_Å2": 20.7, "exfoliation_energy_meV_per_atom": 74, "layer_band_gap_eV": 0.59, "layer_gap_is_direct": null, "layer_least_direct_gap_eV": 0.65, "layer_least_direct_gap_at": "a point 0.5 of the way from Γ to Y", "layer_band_gap_hse06_eV": 0.85, "layer_band_gap_with_spin_orbit_eV": 0.58, "layer_ionisation_energy_eV": 4.83, "layer_electron_affinity_eV": 4.24, "layer_magnetic_order": "none", "layer_thickness_between_outermost_nuclei_Å": 3.76, "layer_strain_when_freed_percent": {"least": -0.2, "greatest": 0.0}, "layer_spacing_in_the_crystal_Å": 7.18, "shortest_contact_between_layers_Å": 3.9}, "ground_state": {"method": "r²SCAN+rVV10", "program": "dft", "energy_above_hull_meV_per_atom": 0, "magnetic_order": "none"}, "notes_on_the_results": {"notes": ["The layer's gap comes out indirect, with its valence top at a point 0.2 of the way from Γ to X and its conduction bottom at a point 0.5 of the way from Γ to Y, but by under 0.1 eV, too little for the method to settle.", "In HSE06, by the DFT code, at the same positions and without spin–orbit coupling, the layer's gap is 0.85 eV, direct or nearly so. The crystal's gap in HSE06 is 0.38 eV.", "In the DFT code's r²SCAN+rVV10, the layer's gap is 0.58 eV with spin–orbit coupling and 0.59 eV without.", "The remaining notes are on the crystal's structure and ground state.", "The ground state's band edges weren't searched for again with spin–orbit coupling, so its gap with that may be too wide.", "In r²SCAN+rVV10, a gap as narrow as this crystal's is often half the real one, or less."]}, "run_times": {"this_property": ["r²SCAN+rVV10 single point, 8 runs (28 atoms, 60 k-points): 21 to 32 s each on 16 vCPUs (AMD EPYC), summing to 3.6 min.", "r²SCAN+rVV10 single point, 3 runs (14 atoms): from 20 s (18 k-points) to 38 s (20 k-points, cell with vacuum) on 4 vCPUs (AMD EPYC), summing to 82 s.", "r²SCAN+rVV10 relaxation in a fixed cell, 4 runs (14 atoms, 20 k-points, cell with vacuum): from 14 s to 18 s (both of those: 4 steps) on 16 vCPUs (AMD EPYC), summing to 61 s.", "r²SCAN+rVV10 single point with band energies, 4 runs (14 atoms, 20 k-points, cell with vacuum): from 15 s (bands at 22 k-points) to 30 s (bands at 49 k-points) on 16 vCPUs (AMD EPYC), summing to 84 s.", "HSE06 single point with band energies, 4 runs: from 35 s (14 atoms, 12 k-points, bands at 2 k-points, cell with vacuum) to 2.6 min (28 atoms, 16 k-points, bands at 9 k-points) on 32 vCPUs, summing to 5.5 min.", "HSE06 single point, 2 runs: 2.4 min (14 atoms, 12 k-points, cell with vacuum) and 3.9 min (28 atoms, 16 k-points) on 32 vCPUs (AMD EPYC).", "r²SCAN+rVV10+SOC single point with band energies (14 atoms, 18 k-points, bands at 14 k-points): 72 s on 16 vCPUs (AMD EPYC).", "Together these used 8.3 vCPU-hours."]}}